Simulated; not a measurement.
{"material": "amorphous SiO₂/largely crystalline HfO₂ with an oxide layer of 75% Dy and 25% Sc", "family": "dipole layers between amorphous silica and largely crystalline hafnia", "design": {"dopant": "Sc", "codopant": "Dy", "share": 75}, "added_cations_1e14_per_cm2": {"Dy": 5.44, "Sc": 1.81}, "method": "Learned potentials made this structure. NEP89 quenched the two films, and PET-MAD relaxed them, and then, with every mass set to 25 u, melted the middle of the stack at 5000 K, held it at 3200 K for 4.5 ps, cooled it to 1400 K in 9 ps and then to 100 K, and relaxed it. r²SCAN in our DFT code at 500 eV (PAW, Γ point, dipole correction) then relaxed it for up to 12 steps, towards 0.12 eV/Å. Atoms tagged 0 stayed where the potentials put them, and those tagged 2 moved as one body. The undoped stacks' and crystalline oxides' values were calculated beforehand in our DFT code, with the same PAW files. A threshold shift is the vacuum step of a blank, which is the same stack with a layer of HfO₂, less this stack's. The learned potential is poor for open 4f shells, so it melted Y in place of Dy, and only the DFT relaxation tells the two apart. There Dy is trivalent, with its 4f electrons held in the core, so their levels are left out of the gap.", "check_against_measurements": "This method missed its check: for six elements, differences between mean shifts were 0.32 V off, where 0.25 was allowed and predicting no change gives 0.44. That supports a large change's direction, and not its size. The other quantities are unchecked. Measured with Dy alone, in other stacks: about −0.25 V from a 1 nm cap, of which an unknown share reached the interface (Van Elshocht et al., Journal of Vacuum Science and Technology B 27, 209, 2009). Measured with Sc alone, in other stacks: −0.05 V for a whole film of its oxide, with fixed charge taken out (Adachi et al., ECS Transactions 11(4), 157, 2007).", "limits": "There is no silicon channel, gate metal or fixed charge, and the layer was put at the interface by hand. The potentials have no explicit long-range electrostatics. PET-MAD's energies favour large dipoles more than r²SCAN's do, so it probably exaggerates differences between layers. The slab's free faces can set its gap. The melt's height is fixed by an assumed volume for each oxide, which the added thickness mostly repeats.", "note": "This is one small glass. Its step scatters from glass to glass by 0.6 to 1.2 V, depending on the layer, so only the mean of many is a prediction. A state's shares are as our DFT code divides it among the atoms, and another division would give other shares.", "caution": "Some of these results are doubtful; see the notes after them.", "zero_of_the_shifts": "The blank only adds HfO₂ to HfO₂, which should shift nothing, yet its vacuum step lies 0.26 ± 0.05 V from that of the stack with no layer, for an unknown cause. So the zero of these shifts is unsure by about that much, and those from the blank were mostly more negative than the measured ones.", "threshold_shift_of_all_cells_V": {"mean": -0.432, "standard_error": 0.078, "cells": 127, "mean_from_the_stack_with_no_layer": -0.169}, "r2SCAN": {"vacuum_step_hafnia_less_silica_eV": -1.611, "slab_gap_eV": 3.661, "highest_filled_state_shares": {"O": 0.94, "Si": 0.01, "Hf": 0.02, "Dy": 0.04, "Sc": 0.0}, "lowest_empty_state_shares": {"O": 0.39, "Si": 0.0, "Hf": 0.61, "Dy": 0.0, "Sc": 0.0}, "threshold_shift_V": 0.183, "largest_force_left_eV_per_angstrom": 0.232, "dopants": {"Dy": {"effective_coordination_number": 5.23, "oxygen_bond_angstrom": 2.276, "share_of_its_oxygens_on_Si": 0.35, "share_of_its_oxygens_on_Hf": 0.57}, "Sc": {"effective_coordination_number": 4.49, "oxygen_bond_angstrom": 2.068, "share_of_its_oxygens_on_Si": 0.38, "share_of_its_oxygens_on_Hf": 0.62}}, "Si_O_Si_bridges": 44, "oxygens_on_one_Si": 8, "O_O_bonds": 0}, "structure_from_the_learned_potentials": {"cell_angstrom": [10.5, 10.5, 29.0], "elements": "O Si Si Si O O O Si O O O Si Si O Si O Si Si Si O Si O O Si O O O Si Si O O O O O Si O O Si O O Si O O O O Si O O Si O O O O Si O Si O O O Si Si O O Si O O O O O O O O O O O O O O O Hf O O O Hf O O O Hf O O Hf O Hf O O O O Hf O O O Hf O O Hf O O Hf Hf Hf O O O Hf O Hf O O O O O Hf Hf Hf Hf O O O Hf Hf O O Hf O O O Hf Hf Hf O Hf O O O O Dy Dy Sc O O O Sc O Dy O Dy O Dy Dy O O O O O", "tags": "00111100000110111001000110100110001110100111110011010100111110001101111012212111111212121221211121122221122121122121221212122111122212221121222111111111111111111111", "positions_angstrom": [[3.377, 3.662, 5.992], [4.443, 4.417, 6.976], [7.163, 6.553, 9.171], [5.607, 1.849, 11.567], [6.542, 5.167, 13.321], [1.488, 6.272, 11.914], [4.053, 10.207, 8.441], [3.452, 9.07, 7.438], [10.32, 10.194, 5.806], [0.429, 7.787, 7.089], [9.6, 4.135, 7.304], [3.804, 8.554, 12.136], [4.882, 10.044, 9.833], [0.727, 4.237, 5.349], [6.719, 5.911, 14.803], [4.605, 0.74, 10.877], [0.982, 7.72, 11.415], [1.226, 7.245, 8.438], [0.24, 4.218, 8.422], [2.933, 4.994, 13.627], [5.361, 7.169, 6.921], [0.87, 9.965, 8.261], [9.397, 2.346, 5.315], [8.506, 8.092, 11.35], [0.71, 1.283, 10.154], [4.699, 8.564, 6.534], [7.075, 1.457, 10.958], [9.644, 3.925, 5.717], [10.428, 0.563, 8.936], [2.133, 8.768, 11.913], [8.997, 0.061, 9.474], [4.219, 6.012, 6.854], [7.773, 5.666, 7.948], [6.551, 6.678, 5.929], [1.534, 2.089, 11.333], [5.28, 3.248, 10.807], [9.996, 3.791, 9.779], [0.819, 9.331, 6.761], [7.7, 7.189, 14.803], [2.749, 7.837, 8.276], [1.814, 3.294, 6.195], [8.285, 7.582, 9.805], [1.681, 1.211, 12.646], [5.53, 1.936, 13.147], [9.236, 2.181, 11.943], [3.018, 5.753, 12.201], [6.019, 4.172, 6.584], [0.948, 5.666, 8.534], [7.66, 0.102, 10.347], [6.459, 9.969, 9.458], [9.992, 1.498, 7.683], [9.985, 7.892, 12.013], [1.41, 1.772, 5.785], [3.926, 3.742, 10.095], [2.364, 9.515, 6.31], [7.235, 5.285, 6.439], [3.99, 6.996, 12.572], [2.769, 2.684, 10.473], [0.722, 7.838, 9.845], [9.732, 3.573, 11.375], [7.345, 5.584, 11.951], [4.112, 3.984, 8.501], [5.928, 7.349, 8.448], [10.37, 1.303, 6.101], [6.701, 5.602, 10.436], [0.814, 3.561, 11.939], [1.483, 3.366, 7.793], [8.042, 9.622, 11.611], [4.477, 8.713, 10.676], [8.763, 4.784, 11.873], [3.527, 5.131, 10.823], [8.346, 4.826, 5.322], [0.417, 9.221, 18.312], [3.378, 5.309, 21.867], [10.377, 0.058, 21.864], [8.647, 1.337, 19.998], [6.876, 7.836, 21.677], [5.255, 0.183, 16.152], [10.417, 1.366, 17.915], [3.618, 7.915, 19.512], [8.671, 3.887, 19.918], [1.586, 1.429, 19.993], [1.767, 7.765, 14.893], [10.378, 3.835, 23.253], [5.169, 9.266, 19.875], [8.626, 2.541, 23.624], [9.468, 3.795, 17.549], [1.627, 1.172, 22.147], [3.402, 1.553, 18.001], [5.126, 7.794, 23.632], [3.378, 3.834, 23.25], [8.57, 9.39, 16.0], [5.129, 1.171, 22.147], [1.354, 3.906, 19.258], [1.747, 6.911, 19.851], [3.694, 4.474, 18.703], [3.376, 2.582, 21.664], [6.806, 8.005, 19.51], [5.091, 1.696, 19.962], [1.631, 4.981, 23.684], [3.377, 0.056, 21.861], [8.627, 6.427, 22.164], [1.626, 2.541, 23.618], [5.319, 6.532, 15.489], [1.822, 5.491, 18.099], [8.628, 10.238, 23.681], [10.378, 5.311, 21.871], [5.182, 5.247, 17.474], [10.376, 9.091, 23.26], [1.688, 0.276, 17.847], [1.863, 5.102, 16.146], [5.127, 2.54, 23.619], [10.37, 2.586, 21.666], [8.387, 5.29, 18.481], [5.128, 4.98, 23.683], [10.261, 7.828, 19.517], [10.368, 7.838, 21.678], [8.625, 7.795, 23.639], [0.099, 2.717, 14.768], [6.876, 2.584, 21.664], [6.912, 6.646, 17.923], [8.627, 1.174, 22.15], [7.014, 2.563, 19.589], [5.13, 6.423, 22.161], [6.879, 3.833, 23.252], [6.832, 1.376, 18.003], [3.262, 9.47, 18.289], [6.554, 4.198, 18.553], [5.063, 0.192, 18.228], [3.377, 9.089, 23.256], [6.879, 5.309, 21.869], [1.628, 10.236, 23.678], [10.268, 2.636, 19.447], [5.126, 10.236, 23.679], [1.625, 7.795, 23.631], [8.629, 4.982, 23.685], [9.052, 3.709, 15.637], [3.192, 2.737, 19.554], [6.878, 9.089, 23.259], [5.148, 6.672, 19.982], [1.628, 6.424, 22.161], [6.878, 0.056, 21.864], [3.375, 7.834, 21.676], [8.546, 6.581, 20.053], [10.299, 6.329, 18.113], [5.77, 2.155, 15.274], [9.524, 1.078, 13.741], [3.111, 6.463, 15.27], [9.956, 5.313, 14.712], [4.184, 9.433, 13.393], [4.81, 3.875, 16.195], [1.077, 4.317, 14.225], [7.565, 7.162, 12.241], [8.684, 10.456, 17.919], [1.804, 0.298, 15.985], [2.107, 10.012, 14.075], [3.494, 6.734, 17.62], [6.488, 8.803, 15.791], [9.912, 7.888, 14.936], [7.983, 2.088, 15.077], [6.552, 9.239, 17.874], [10.434, 9.677, 13.926], [8.594, 9.008, 19.547], [7.306, 4.804, 15.852]]}, "structure_after_r2SCAN": {"cell_angstrom": [10.5, 10.5, 29.0], "elements": "O Si Si Si O O O Si O O O Si Si O Si O Si Si Si O Si O O Si O O O Si Si O O O O O Si O O Si O O Si O O O O Si O O Si O O O O Si O Si O O O Si Si O O Si O O O O O O O O O O O O O O O Hf O O O Hf O O O Hf O O Hf O Hf O O O O Hf O O O Hf O O Hf O O Hf Hf Hf O O O Hf O Hf O O O O O Hf Hf Hf Hf O O O Hf Hf O O Hf O O O Hf Hf Hf O Hf O O O O Dy Dy Sc O O O Sc O Dy O Dy O Dy Dy O O O O O", "tags": "00111100000110111001000110100110001110100111110011010100111110001101111012212111111212121221211121122221122121122121221212122111122212221121222111111111111111111111", "positions_angstrom": [[3.377, 3.662, 5.992], [4.443, 4.417, 6.976], [7.159, 6.552, 9.157], [5.609, 1.888, 11.526], [6.474, 5.328, 13.341], [1.483, 6.337, 11.842], [4.053, 10.207, 8.441], [3.452, 9.07, 7.438], [10.32, 10.194, 5.806], [0.429, 7.787, 7.089], [9.6, 4.135, 7.304], [3.852, 8.591, 12.075], [4.928, 10.084, 9.792], [0.727, 4.237, 5.349], [6.538, 6.336, 14.707], [4.622, 0.786, 10.816], [1.012, 7.818, 11.378], [1.226, 7.245, 8.438], [0.24, 4.218, 8.422], [2.899, 4.953, 13.425], [5.361, 7.169, 6.921], [0.87, 9.965, 8.261], [9.397, 2.346, 5.315], [8.525, 8.089, 11.274], [0.762, 1.296, 10.109], [4.699, 8.564, 6.534], [7.086, 1.498, 10.941], [9.644, 3.925, 5.717], [10.428, 0.563, 8.936], [2.203, 8.848, 11.829], [9.037, 0.053, 9.544], [4.219, 6.012, 6.854], [7.773, 5.666, 7.948], [6.551, 6.678, 5.929], [1.566, 2.126, 11.281], [5.289, 3.314, 10.814], [9.93, 3.742, 9.744], [0.819, 9.331, 6.761], [7.449, 7.665, 14.621], [2.749, 7.837, 8.276], [1.814, 3.294, 6.195], [8.302, 7.583, 9.741], [1.94, 1.287, 12.556], [5.504, 1.957, 13.097], [9.316, 1.972, 11.965], [3.023, 5.792, 12.069], [6.019, 4.172, 6.584], [0.948, 5.666, 8.534], [7.659, 0.127, 10.353], [6.49, 10.059, 9.373], [9.992, 1.498, 7.683], [10.013, 7.992, 11.95], [1.41, 1.772, 5.785], [3.945, 3.792, 10.076], [2.364, 9.515, 6.31], [7.235, 5.285, 6.439], [3.954, 7.034, 12.528], [2.763, 2.786, 10.429], [0.72, 7.879, 9.816], [9.65, 3.381, 11.327], [7.327, 5.529, 11.941], [4.112, 3.984, 8.501], [5.928, 7.349, 8.448], [10.37, 1.303, 6.101], [6.679, 5.636, 10.432], [0.746, 3.551, 11.843], [1.483, 3.366, 7.793], [7.885, 9.544, 11.567], [4.585, 8.742, 10.654], [8.584, 4.505, 11.872], [3.561, 5.242, 10.687], [8.346, 4.826, 5.322], [-0.109, 9.61, 17.74], [2.882, 5.674, 21.335], [9.88, 0.423, 21.332], [8.13, 1.688, 19.453], [6.38, 8.201, 21.145], [4.604, 0.612, 15.646], [9.87, 1.748, 17.393], [3.102, 8.294, 18.985], [8.187, 4.226, 19.41], [1.086, 1.75, 19.449], [1.65, 7.91, 14.592], [9.882, 4.2, 22.721], [4.671, 9.629, 19.293], [8.13, 2.906, 23.092], [9.281, 4.245, 17.187], [1.131, 1.537, 21.614], [2.879, 1.936, 17.455], [4.63, 8.159, 23.1], [2.882, 4.199, 22.717], [8.149, 10.165, 15.264], [4.633, 1.536, 21.615], [0.903, 4.26, 18.854], [1.235, 7.302, 19.35], [3.208, 4.849, 18.314], [2.88, 2.948, 21.131], [6.338, 8.442, 18.976], [4.597, 2.014, 19.438], [1.135, 5.346, 23.151], [2.881, 0.421, 21.329], [8.131, 6.792, 21.632], [1.13, 2.906, 23.085], [5.092, 6.983, 15.204], [1.334, 5.824, 17.645], [8.131, 10.603, 23.148], [9.882, 5.676, 21.339], [4.76, 5.749, 17.277], [9.88, 9.456, 22.727], [1.133, 0.684, 17.367], [1.547, 5.34, 15.766], [4.631, 2.905, 23.087], [9.874, 2.951, 21.134], [7.948, 5.649, 17.973], [4.632, 5.345, 23.15], [9.772, 8.221, 18.978], [9.872, 8.203, 21.146], [8.128, 8.16, 23.107], [-0.074, 3.148, 14.54], [6.38, 2.949, 21.132], [6.457, 7.044, 17.552], [8.13, 1.539, 21.617], [6.509, 2.903, 19.078], [4.633, 6.788, 21.628], [6.382, 4.198, 22.72], [6.268, 1.828, 17.389], [2.711, 9.848, 17.75], [6.081, 4.612, 18.233], [4.518, 0.537, 17.667], [2.881, 9.454, 22.724], [6.383, 5.674, 21.337], [1.132, 10.601, 23.146], [9.78, 3.024, 18.928], [4.63, 10.601, 23.146], [1.128, 8.16, 23.099], [8.133, 5.347, 23.152], [8.879, 4.153, 15.263], [2.703, 3.084, 19.04], [6.381, 9.454, 22.726], [4.637, 7.038, 19.444], [1.131, 6.789, 21.629], [6.382, 0.421, 21.332], [2.879, 8.199, 21.143], [8.118, 6.965, 19.533], [9.843, 6.782, 17.532], [5.549, 2.624, 15.13], [9.512, 1.158, 14.031], [2.995, 6.585, 14.943], [9.751, 5.743, 14.242], [4.309, 9.426, 13.346], [4.531, 4.48, 15.847], [0.883, 4.651, 13.826], [7.766, 7.05, 12.203], [8.135, 10.867, 17.348], [1.04, 0.75, 15.477], [2.087, 10.145, 13.973], [3.026, 7.1, 17.2], [6.043, 9.399, 15.014], [9.749, 8.063, 14.545], [7.756, 2.583, 14.935], [6.081, 9.637, 17.231], [10.455, 9.794, 13.604], [8.101, 9.408, 18.984], [7.236, 5.355, 15.834]]}, "notes_on_the_results": {"known_limit": "Where our DFT code holds a lanthanide's 4f shell in the core, it uses pslibrary's PAW files with an added f projector. That projector was set by agreement with VASP, so a repeat in VASP isn't wholly independent. "}, "run_times": ["melt and quench of 2 cells with the learned potential PET-MAD, 64 runs (164 atoms): 2,870 to 5,125 s each on 4 vCPUs (AMD EPYC).", "r²SCAN relaxation in our DFT code, 128 runs (164 atoms): 122 to 1,159 s each on 16 vCPUs (AMD EPYC, Intel Xeon).", "HSE06 single point in our DFT code, 4 runs (164 atoms): 461 to 818 s each on 16 vCPUs (AMD EPYC, Intel Xeon)."]}